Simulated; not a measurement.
{"formula": "ScRh3B", "space_group": "Pm-3m", "property": "surface energy and work function", "of": {"face": "(1 1 1)", "terminations": ["B, with ScRh3 at 1.18 Å beneath it as cut", "ScRh3, with B at 1.18 Å beneath it as cut"]}, "method": {"name": "r²SCAN on a slab", "program": "dft", "known_error": "In our r²SCAN tests, work functions were 0.2 eV too low on average and up to 0.7 (37 faces of 16 crystals), and five elements' mean surface energies within 21% of measurement; compounds' are untested."}, "notes": ["The surface stress is rough: in our test on one face of a metal, it went from 0.8 to 1.9 N/m with the mesh and the thickness.", "The cut breaks 20.7 Rh–Rh (2.89 Å), 20.7 Sc–Rh (2.89 Å) and 10.3 Rh–B (2.05 Å) bonds per nm², for the two new faces together.", "The slab's two sides differ, so its energy and stress are their means, and any pair of numbers is in the order of the terminations.", "The slab is bare and stoichiometric. A learned potential (PET-OMat) chose its cut and starting positions, from which r²SCAN relaxed it, with its middle held. A reconstruction may have been missed, and no other thickness was tried."], "structure": {"cell": {"a": 4.091}, "sites": [["Sc", "1a", 0, 0, 0], ["Rh", "3c", 0, 0.5, 0.5], ["B", "1b", 0.5, 0.5, 0.5]], "relaxed_in": "r²SCAN", "starting_structure": "a measured one from the Crystallography Open Database", "slab": {"atoms": 30, "thickness_A": 14.2, "surface_cell": {"a": 5.79, "b": 5.79, "gamma": 60.0}}}, "values": {"mean_surface_energy_J_per_m2": 2.31, "work_function_eV": [5.0, 4.58], "mean_tensile_surface_stress_averaged_over_directions_N_per_m": 1.7, "outer_atoms_move_out_from_slab_middle_A": [{"B": -0.04}, {"Sc": -0.16, "Rh": -0.12}]}, "ground_state": {"method": "r²SCAN", "program": "dft", "energy_above_hull_meV_per_atom": 0, "magnetic_order": "none"}, "notes_on_the_results": {"notes": ["Another cut of this face gives 2.3 J/m²."]}, "run_times": {"this_property": ["The learned potential PET-OMat, first guess at the structure, which DFT may not use (5 atoms): 9 s on 4 vCPUs (AMD EPYC).", "The learned potential PET-OMat, screening and relaxations of candidate slabs, 3 runs (at most 112 atoms): from 28 s (1 face) to 2.3 min (7 faces) on 16 vCPUs (AMD EPYC), summing to 3.3 min.", "r²SCAN relaxation in a fixed cell, 3 runs (cell with vacuum): from 66 s (25 atoms, 63 k-points, 6 steps) to 86 s (20 atoms, 81 k-points, 6 steps) on 4 vCPUs (Intel Xeon), summing to 3.8 min.", "r²SCAN relaxation in a fixed cell, 2 runs (cell with vacuum, 5 steps): 44 s (50 atoms, 35 k-points) and 64 s (60 atoms, 28 k-points) on 16 vCPUs (AMD EPYC).", "r²SCAN single point, 3 runs (cell with vacuum): from 14 s (20 atoms, 196 k-points) to 64 s (60 atoms, 60 k-points) on 16 vCPUs (AMD EPYC), summing to 2.2 min.", "r²SCAN single point, 7 runs: from 17 s (5 atoms, 3,136 k-points) to 1.7 min (25 atoms, 140 k-points, cell with vacuum) on 4 vCPUs, summing to 7.1 min.", "Together these used 2.7 vCPU-hours.", "These runs were for 5 cuts of its faces together."]}}